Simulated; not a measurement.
{"formula": "BiIn3Te6", "space_group": "P2_1/m", "property": "point defect", "of": {"defect": "Pb on Bi's site"}, "method": {"name": "r²SCAN+rVV10 supercell at one k-point, searched from several starting structures in PBEsol, corrected for its size, and set against HSE06's band edges", "program": "VASP 6.6.1, with our DFT code for the band edges and the permittivity, and pydefect 0.10.1 for the correction", "known_error": "Twenty-four acceptors' levels were 0.26 eV from measured ones on average, and mostly too deep; formation energies were 0.5 eV off for Schottky and Frenkel pairs, nearly all in halides, and a like calculation of neutral oxygen vacancies was 0.8 eV off; those tests had no host whose gap r²SCAN closes."}, "notes": ["Charges from +1 to −1 were calculated, in a supercell of 60 atoms whose images lie 12.5 Å apart. There, at one mean-value k-point, away from Γ, VASP relaxed eight defect structures with PBEsol, and then, with r²SCAN+rVV10, the best at each charge that the defect held. A relaxation stops, often at its first step in the second functional, once it is predicted to gain under 4 meV more in the first or 8 meV in the second, and that gain is counted. One that runs out of steps may have up to 50 meV left. The size correction (after Kumagai and Oba) uses a static permittivity of 19 to 107 by axis, from our DFT code's perturbation theory with r²SCAN. That functional gives this crystal a direct gap of only 0.51 eV, so the permittivity is a rough one, from a coarse k-mesh that avoids the points of high symmetry.", "Spin–orbit coupling is left out, and could move a level in the 6p shell of Pb by half an eV or more, though hardly one in its 6s shell.", "Only the nearest neighbours are listed, so longer bonds may be left out.", "The remaining notes are on the crystal's structure and ground state.", "Without spin–orbit coupling, the gap in r²SCAN+rVV10 of a compound of Pb, Bi or Po can be far wider than the real one, as it is in PbTe and Bi₂Te₃."], "caution": "Some of these results are doubtful; see the notes after them.", "values": {"host_band_gap_eV": 0.24, "stable_charges": [0, -1], "further_charges_may_be_stable": true, "transition_levels": [{"charges": "0/-1", "above_valence_band_eV": null, "below_conduction_band_eV": null}], "formation_energy_with_fermi_level_at_valence_band_top_eV": {"0": null, "-1": 0.07}, "formation_energy_with_fermi_level_in_mid_gap_eV": -0.05, "growth_for_these_energies": {"favours_the_defect": "most", "chemical_potentials_from_elements_at_0_K_eV": {"Pb": -1.06, "Bi": -0.65}, "in_equilibrium_with": ["the phases into which the crystal would decompose, in its place", "solid Bi₂Te₃ from the Materials Project", "solid In₂Te₃ from our own calculations", "solid In₂Te₅ from the Materials Project", "solid PbIn₆Te₁₀ from the Materials Project"]}}, "structure": {"cell": {"a": 12.458, "b": 4.265, "c": 13.889, "beta": 116.92}, "sites": [["Bi", "2e", 0.2268, 0.25, 0.2398], ["In", "2e", 0.2086, 0.25, 0.9373], ["In", "2e", 0.4576, 0.25, 0.6641], ["In", "2e", 0.8454, 0.25, 0.3108], ["Te", "2e", 0.0066, 0.25, 0.7225], ["Te", "2e", 0.2067, 0.25, 0.5665], ["Te", "2e", 0.4352, 0.25, 0.1875], ["Te", "2e", 0.6366, 0.25, 0.5903], ["Te", "2e", 0.6503, 0.25, 0.1016], ["Te", "2e", 0.8723, 0.25, 0.961]], "relaxed_in": "r²SCAN+rVV10", "starting_structure": "a calculated one from the Alexandria database"}, "ground_state": {"method": "r²SCAN+rVV10", "program": "our DFT code", "energy_above_hull_meV_per_atom": 69, "magnetic_order": "none"}, "notes_on_the_results": {"notes": ["Aligned by the mean electrostatic potential, HSE06's valence-band top lies 0.12 eV below r²SCAN+rVV10's, and its conduction-band bottom 0.07 eV above r²SCAN+rVV10's, whose gap is 0.05 eV with the supercell's settings. Spin–orbit coupling is left out, and may narrow that gap by up to about 1 eV. Unless it is said below, a deep level stays put while those edges move, so its depth changes by that edge's shift.", "The level (0/−1) isn't settled: at a charge of 0, not every starting structure settled in the search for a distortion that traps its hole. It isn't known whether the defect can turn positive.", "At a charge of −1, it has 7 Te at 3.10 to 3.66 Å, where Bi had 7 Te at 3.00 to 3.83 Å.", "These energies put the crystal 69 meV per atom above its competing phases of other formulas, so it is taken as level with them, which narrows the chemical potentials' range or fixes them.", "These further numbers aren't settled. A state at a charge of 0 isn't counted, since some of the charge is in a band. If it is counted, then by r²SCAN+rVV10's own states, at +1, 0 and −1, (0/−1) lies 0.03 eV above the valence-band top. A carrier in a wide orbital is counted from its band edge there, and moves with it from r²SCAN to HSE06. The energy of so spread a hole depends on the cell. At its one k-point, the perfect crystal's highest filled level lies 0.09 eV below the valence-band top.", "These numbers aren't settled, and are only for information. With the Fermi level at the valence-band top, the formation energy came out at 0.07 eV or less at a charge of 0. A bound isn't a run's energy, but that of the next charge with a weakly bound carrier added.", "With the Fermi level at the valence-band top, the formation energy is 0.08 eV at a charge of +1. By these runs that charge is never stable, and in a larger cell the defect may not keep it.", "With the Fermi level less than 0.17 eV below the conduction-band bottom its energy is below zero, so it would form until it had pushed the Fermi level back. No growth is in equilibrium with so unstable a crystal. Its own atoms' chemical potentials are on average 0.07 eV higher than those that are used, and one element's may be many times that, which would shift the formation energies, but not the levels.", "The remaining notes are on the crystal's structure and ground state.", "Spin–orbit coupling takes the ground state's density of states at the Fermi level from 0.00 to 0.02 per eV per atom."]}, "run_times": {"this_property": ["Our DFT code, r²SCAN single point (20 atoms, 18 k-points): 22 s on 4 vCPUs (AMD EPYC).", "Our DFT code, r²SCAN single point (20 atoms, 70 k-points): 16 s on 16 vCPUs (AMD EPYC).", "Our DFT code, r²SCAN single point with band energies, 4 runs (20 atoms, 40 k-points): from 16 s (bands at 15 k-points) to 37 s (bands at 83 k-points) on 16 vCPUs (AMD EPYC), summing to 91 s.", "Our DFT code, HSE06 single point with band energies, 5 runs (20 atoms, 18 k-points): from 5.8 min (bands at 10 k-points) to 11 min (bands at 6 k-points) on 32 vCPUs, summing to 41 min.", "Our DFT code, r²SCAN single point with band energies (20 atoms, 48 k-points, bands at 4 k-points): 16 s on 16 vCPUs (AMD EPYC).", "Our DFT code, r²SCAN DFPT permittivity and Born charges with their ground state (20 atoms, 15 k-points): 6.9 min on 16 vCPUs (AMD EPYC).", "Our DFT code, r²SCAN DFPT Γ-point phonons with their ground state (20 atoms, 15 k-points): 40 min on 16 vCPUs (AMD EPYC).", "pydefect, finite-size charge corrections, 8 runs: 2 to 3 s each on 4 vCPUs (AMD EPYC), summing to 19 s.", "Its runs, timed or not, include those on the perfect crystal, and any on an element, but not those behind its hull of competing phases."]}}